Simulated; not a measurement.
{"formula": "Sc2NiAs2", "space_group": "P6_3/mmc", "property": "electric field gradients and quadrupole couplings", "method": {"name": "r²SCAN", "program": "our DFT code", "known_error": "In our tests on 74 crystals, 83 quadrupole couplings of various elements lay typically 10% from the measured ones, and within 25% four times in five, though small ones can be far off."}, "notes": ["The gradients are for atoms at rest. Vzz is the tensor's principal value of largest size. A coupling is the size of eQVzz/h, for the isotope's tabulated quadrupole moment Q (Stone, IAEA, INDC(NDS)-0833, 2021). A site's number counts its element's sites in the structure's order.", "The gradient at Ni is less sure than the known error says. In our repeats of gradients over 0.3 × 10²¹ V/m² that passed our other checks, our DFT code's and VASP's sizes differed by over a quarter at 17 of 48 sites of Ni and 12 of 44 of Ir, against 4% of all others."], "caution": "Some of these results are doubtful; see the notes after them.", "values": {"sites": {"Sc": {"Vzz_1e21_V_per_m2": -0.1, "asymmetry": 0.0, "isotope": "45Sc", "quadrupole_coupling_size_MHz": 0.512, "highest_NQR_line_MHz": 0.11}, "Ni": {"Vzz_1e21_V_per_m2": 1.62, "asymmetry": 0.0, "isotope": "61Ni", "quadrupole_coupling_size_MHz": 6.33, "highest_NQR_line_MHz": 3.17}, "As1": {"Vzz_1e21_V_per_m2": 4.52, "asymmetry": 0.0, "Vzz_axis": "along c", "isotope": "75As", "quadrupole_coupling_size_MHz": 34.0, "highest_NQR_line_MHz": 17.0}, "As2": {"Vzz_1e21_V_per_m2": -2.81, "asymmetry": 0.0, "Vzz_axis": "along c", "isotope": "75As", "quadrupole_coupling_size_MHz": 21.1, "highest_NQR_line_MHz": 10.6}}}, "structure": {"cell": {"a": 3.951, "c": 13.141}, "sites": [["Sc", "4f", "1/3", "2/3", 0.6162], ["Ni", "2b", 0, 0, 0.25], ["As", "2a", 0, 0, 0], ["As", "2c", "1/3", "2/3", 0.25]], "relaxed_in": "r²SCAN", "starting_structure": "a calculated one from the Alexandria database"}, "ground_state": {"method": "r²SCAN", "program": "our DFT code", "energy_above_hull_meV_per_atom": 34, "magnetic_order": "none"}, "notes_on_the_results": {"notes": ["By Löwdin's projections, As1's p orbital along the axis of Vzz holds 1.36 electrons, and the two across it 1.41 each on average; As2's p orbital along the axis of Vzz holds 1.45 electrons, and the two across it 1.36 each on average. These counts move charge from anions to cations, so they compare only between sites with like neighbours, and to about 0.03 electron. In our tests an imbalance of under 0.2 electron followed the gradient poorly.", "At Sc and Ni, a coarser mesh of k-points may change the gradient by up to a quarter, or by 0.04 × 10²¹ V/m² where it is small."]}, "run_times": {"this_property": ["Our DFT code, r²SCAN single point with electric field gradients (10 atoms, 3,087 k-points): 17 s on 16 vCPUs (AMD EPYC).", "Our DFT code, r²SCAN single point with electric field gradients (10 atoms, 1,280 k-points): 41 s on 4 vCPUs (Intel Xeon).", "Our DFT code, r²SCAN single point (10 atoms, 676 k-points): 25 s on 4 vCPUs (AMD EPYC).", "Together these used 8.9 vCPU-minutes."]}}